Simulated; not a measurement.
{"formula": "BaPd3Zn9", "space_group": "C2/m", "property": "relaxed structure and formation energy", "method": {"name": "r²SCAN", "program": "dft", "known_error": "On alloys and other crystals with few anions or none in our tests, it missed measured formation enthalpies by 0.05 eV per atom and volumes by 1.5% on average. Its competing phases and elements may have used any of our builds. Put on one zero, their energies agreed within 0.13 meV per atom in nine of ten, but about one magnetic run in fifty ended in another state."}, "notes": ["A learned potential took the relaxation's first steps, and DFT finished it. No distortion of lower symmetry was looked for, except any that an order of spins or orbitals brings, so the crystal may be unstable against one.", "The hull is built from a list of measured and predicted phases of these elements, in the same method. Most of those were relaxed by a learned potential and then loosely by DFT, which in a few left the potential's cell as it was.", "In our tests the cohesive energies of 22 transition metals missed by 0.4 eV per atom on average, and a compound carries its elements' errors in proportion.", "The states at the Fermi level are averaged over about 0.1 eV.", "A label such as Pd1 counts that element's sites, in the structure's order.", "The formation energy is relative to bcc Ba, fcc Pd (ferromagnetic in r²SCAN, unlike the real metal; the moments lower that metal by about 10 meV per Pd atom) and hcp Zn.", "Our list of phases has no other structure of this formula, so none was compared."], "values": {"formation_energy_eV_per_atom": -0.316, "energy_above_hull_meV_per_atom": 100, "cohesive_energy_eV_per_atom": 2.44, "band_gap_eV": 0.0, "states_at_fermi_level_per_eV_per_atom": 0.4, "unenhanced_sommerfeld_coefficient_mJ_per_K2_per_mol_of_atoms": 0.94, "density_g_per_cm3": 7.96, "volume_Å3_per_atom": 16.77, "magnetic_order": "none", "dimensions_of_bonding": 3, "is_polar": false, "nearest_neighbours_Å": {"Zn–Zn": 2.59, "Pd–Zn": 2.62, "Ba–Zn": 3.25}, "neighbours": {"Ba": "14 Zn at 3.25 to 3.55 Å and 6 Pd (4 at 3.44 and 2 at 3.48 Å)", "Pd1": "10 Zn (2 at 2.63, 4 at 2.67 and 4 at 2.76 Å) and 2 Ba at 3.48 Å [icosahedron]", "Pd2": "8 Zn at 2.62 to 2.81 Å, 2 Pd at 2.63 Å and 2 Ba at 3.44 Å [icosahedron]", "Zn1": "8 Zn (4 at 2.59 and 4 at 2.88 Å), 2 Pd at 2.63 Å and 2 Ba at 3.55 Å [distorted icosahedron]", "Zn2": "7 Zn at 2.59 to 3.17 Å, 3 Pd (1 at 2.62, 1 at 2.63 and 1 at 2.67 Å) and 2 Ba at 3.43 and 3.44 Å", "Zn3": "9 Zn at 2.62 to 3.17 Å, 3 Pd (1 at 2.76, 1 at 2.77 and 1 at 2.81 Å) and 1 Ba at 3.25 Å"}, "lowest_mixture_of_other_formulas": [{"formula": "BaPd4Zn9", "space_group": "I4/mcm", "share_of_atoms": 0.808, "formation_energy_eV_per_atom": -0.461, "structure_is_by_analogy": true}, {"formula": "BaZn13", "space_group": "Fm-3c", "share_of_atoms": 0.135, "formation_energy_eV_per_atom": -0.216, "structure_is_from": "the Materials Project"}, {"formula": "BaZn5", "space_group": "Cmcm", "share_of_atoms": 0.058, "formation_energy_eV_per_atom": -0.26, "structure_is_from": "the Materials Project"}], "energy_above_that_mixture_meV_per_atom": 100}, "structure": {"cell": {"a": 5.257, "b": 12.728, "c": 6.962, "beta": 110.62}, "sites": [["Ba", "2a", 0, 0, 0], ["Pd", "2c", 0, 0, 0.5], ["Pd", "4e", 0.25, 0.25, 0], ["Zn", "2d", 0, 0.5, 0.5], ["Zn", "8j", 0.1147, 0.3782, 0.2432], ["Zn", "8j", 0.1551, 0.1804, 0.352]], "relaxed_in": "r²SCAN", "before_relaxation": {"source": "a calculated one from the Alexandria database", "space_group": "C2/m", "cell": {"a": 5.303, "b": 12.97, "c": 7.047, "beta": 110.59}, "sites": [["Ba", "2a", 0, 0, 0], ["Pd", "2c", 0, 0, 0.5], ["Pd", "4e", 0.25, 0.25, 0], ["Zn", "2d", 0, 0.5, 0.5], ["Zn", "8j", 0.1135, 0.3794, 0.2393], ["Zn", "8j", 0.1553, 0.1803, 0.3496]]}}, "notes_on_the_results": {"notes": ["No lower state came from starting with parallel or opposed spins."]}, "run_times": {"relaxation_and_ground_state": ["The learned potential PET-MAD, first guess at the structure, which DFT may not use (13 atoms): 15 s on 4 vCPUs (AMD EPYC).", "r²SCAN single point, 2 runs (13 atoms): 31 s (48 k-points, spin-polarised) and 34 s (192 k-points, light settings) on 4 vCPUs (Intel Xeon).", "r²SCAN single point, 9 runs: from 17 s (13 atoms, 192 k-points, spin-polarised, light settings) to 94 s (26 atoms, 96 k-points, spin-polarised, light settings) on 16 vCPUs (Intel Xeon), summing to 5.5 min.", "r²SCAN relaxation, 2 runs (13 atoms): 22 s (192 k-points, 6 steps) and 61 s (450 k-points, 5 steps) on 16 vCPUs (Intel Xeon).", "r²SCAN single point with band energies (13 atoms, 240 k-points, bands at 338 k-points): 29 s on 16 vCPUs (Intel Xeon).", "Together these used 2.1 vCPU-hours."]}}